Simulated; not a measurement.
{"formula": "Sc3MgHf", "space_group": "P2_1/m", "property": "orbital make-up of the electronic states", "method": {"name": "r²SCAN, with Löwdin's projections of the states", "program": "our DFT code", "known_error": "In our tests on 61 crystals, our DFT code and VASP agreed within 0.05 eV on a centre and 1 point on a share nine times in ten, but another choice of orbitals often changes a share by 10 to 60% of itself, and typically moves a centre by 0.1 eV, or by 0.3 for an early metal's d and 0.7 for a metal's p."}, "notes": ["Our DFT code projects the states on free atoms' orbitals, made orthogonal by Löwdin's method, and our own script averages over energy, so counts and shares are approximate.", "A shell's centre is the mean energy of the middle 80% of its filled states, over all its element's atoms, and its marks are the means around their 10% and 90% points. Its count includes its share of the bonds, so a formally empty shell has one too.", "Energies are from the Fermi level, and states are counted down to −17 eV. A shell may have gaps between its marks, so its centre is a mean and needn't be a level. Weight in a distant band can pull a mark far out, and the centre too.", "Densities of states are of both spins, and are converged to about 5%, except beside narrow peaks and in dips. Those at the Fermi level are averaged over about 0.1 eV, so beside a steep edge they take in its tail.", "The rest of the states lies in shells that aren't named, such as most elements' outer s, or in no orbital, as between the atoms. Most metals' empty p shells aren't projected on, so their neighbours' counts and shares take in part of that weight.", "The d shell of Sc is wide enough to take in part of the neighbours' states, so its weight in the filled states and at the Fermi level can be too high.", "These states are calculated without spin–orbit coupling, which would split Hf 5d.", "The remaining notes are on the crystal's structure and ground state.", "r²SCAN can give a metal moments that are too large, or that the real one lacks, and can choose the wrong order."], "caution": "The crystal's structure or ground state is in some doubt; see the notes after the results.", "structure": {"cell": {"a": 5.684, "b": 5.168, "c": 8.53, "beta": 109.03}, "sites": [["Sc", "2e", 0.1486, 0.25, 0.1012], ["Sc", "2e", 0.3358, 0.25, 0.5039], ["Sc", "2e", 0.7404, 0.25, 0.2867], ["Mg", "2e", 0.9243, 0.25, 0.7017], ["Hf", "2e", 0.5195, 0.25, 0.9005]], "relaxed_in": "r²SCAN", "starting_structure": "a calculated one from the Alexandria database"}, "values": {"filled_shells": {"Sc 3d": {"electrons_per_atom": 1.9, "centre_eV": -0.93, "lower_mark_eV": -2.4, "upper_mark_eV": -0.2}, "Hf 5d": {"electrons_per_atom": 3.3, "centre_eV": -1.11, "lower_mark_eV": -2.4, "upper_mark_eV": -0.3}}, "states_at_the_fermi_level_per_eV_per_atom": 1.01, "mean_states_per_eV_per_atom_in_ranges_from_the_fermi_level": {"−1.5 to 0 eV": 1.1, "−0.3 to 0 eV": 1.2, "0 to 0.3 eV": 0.97, "0 to 1.5 eV": 1.15}, "shares_at_the_fermi_level_percent": {"Sc 3d": 59, "Hf 5d": 21, "the rest": 20}, "states_at_the_fermi_level_per_eV_per_atom_of_its_element": {"Sc 3d": 0.99, "Hf 5d": 1.06}}, "ground_state": {"method": "r²SCAN", "program": "our DFT code", "energy_above_hull_meV_per_atom": 63, "magnetic_order": "antiferromagnetic", "kind_of_order_is_decided_in_this_method": false}, "notes_on_the_results": {"notes": ["Within 1.5 eV of the Fermi level the density of states, per eV and atom and averaged over about 0.1 eV, is highest (1.61) at +1.45 eV. Within 1.5 eV of the Fermi level it is lowest (0.73) at the lower end of that range.", "The remaining notes are on the crystal's structure and ground state.", "The magnetic order is undecided, since the lowest states are too close to rank with confidence."]}, "run_times": {"this_property": ["Our DFT code, r²SCAN single point with density of states (20 atoms, 126 k-points, 624-point k-mesh for the density of states, spin-polarised): 7.6 min on 16 vCPUs (AMD EPYC)."]}}